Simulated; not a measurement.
{"material": "amorphous Si₈₆Ge₁₄ oxide", "family": "silicate glasses and oxynitrides", "design": {"base": "Si", "second": "Ge", "second_percent": 14, "third": null, "third_percent": 0, "fourth": null, "fourth_percent": 0, "nitrogen": 0}, "nominal_atomic_percent": {"Ge": 4.67, "O": 66.67, "Si": 28.67}, "method": "One cell of this glass, which learned potentials quenched from the melt and DFT then relaxed. One cell's values scatter about the glass's. Springs kept the hot anions from pairing. So fast a quench leaves more disorder than a real glass has, and the composition may really crystallise or unmix. VASP then calculated the cells in r²SCAN+rVV10 at one k-point, without spin. A cell counts as relaxed if no force is over 0.15 eV/Å. A learned potential proposes how the ions follow a strain or a field, and directions in which it slides are pinned. That can leave one cell's modulus a fifth too high. The moduli are Voigt's averages, an upper bound. Neighbours are counted within 1.32 times the cation's usual distance to its three nearest anions, and their means are over the cations. The mean bond length averages each kind of bond's median. The formation energy is from the elements' crystals and molecules, whose runs had their own cutoff and k-meshes, with no correction. The electrons' responses are plain r²SCAN's. The spectrum is of independent electrons on a finer mesh, with the empty bands raised by HSE06's shift. Tauc's line is fitted where α is 30,000 to 100,000 per cm, and no gap is given where it ends well below the cells' lowest transitions. The index is at 633 nm, from ε∞ in a finite field, with that spectrum's dispersion.", "check_against_measurements": {"summary": "Against measurements on dense films and bulk glasses of oxides and oxynitrides, this method's mean error, and its root-mean-square error in a change, were: density 1% low and 5% (45 cases); Young's modulus 18% low and 21% (29 cases); index 1% high and 3% (34 cases); dielectric constant κ 3% low and 37% (76 cases); Tauc gap 13% low and 23% (31 cases, and 1 with no value). Over amorphous materials of all sorts, they were 1% high and 2% for 50 bond lengths, and 1% high and 13% for 53 coordination numbers. No formation energy or thermal conductivity was compared.", "properties": {"density": {"bar": "met", "least_change_taken_as_resolved": "12%"}, "Young's modulus": {"bar": "missed, with an error in a change of 21% (23% among films), against a bar of 11% and 64% for predicting no change", "least_change_taken_as_resolved": "26%"}, "refractive index": {"bar": "missed, with an error in a change of 4.1% among films, against a bar of 3.5% and 19% for predicting no change", "least_change_taken_as_resolved": "7%"}, "dielectric constant κ": {"bar": "missed, with an error in a change of 37% (45% among films), against a bar of 15% and 90% for predicting no change", "least_change_taken_as_resolved": "45%"}, "Tauc gap": {"bar": "missed, with an error in a change of 23%, against a bar of 9% and 39% for predicting no change", "least_change_taken_as_resolved": "26%"}, "mean bond length": {"bar": "missed, with an error in a change of 2.7% among films, against a bar of 2% and 22% for predicting no change", "least_change_taken_as_resolved": "4%"}, "mean coordination number": {"bar": "missed, with an error in a change of 13% (15% among films), against a bar of 10% and 69% for predicting no change", "least_change_taken_as_resolved": "17%"}}}, "atoms_in_the_cell": {"Ge": 5, "O": 68, "Si": 29}, "density_g_per_cm3": 2.562, "youngs_modulus_gpa": 69.99, "mean_coordination": 4.0, "mean_bond_length_angstrom": 1.641, "formation_energy_ev_per_atom": -2.781, "static_dielectric_constant": 4.182, "refractive_index": 1.508, "tauc_gap_ev": 6.628, "bulk_modulus_gpa": 50.438, "shear_modulus_gpa": 27.583, "electronic_dielectric_constant": 2.247, "hse06_gap_between_levels_at_gamma_ev": 6.407, "failures": [], "structure_from_the_learned_potential": {"cubic_cell_side_angstrom": 11.392, "positions_angstrom": {"Ge": [[9.953, 7.323, 4.252], [11.172, 11.118, 0.887], [3.535, 5.056, 9.299], [2.25, 1.105, 11.12], [5.493, 0.634, 5.927]], "O": [[10.803, 3.337, 0.533], [9.33, 6.084, 5.365], [10.662, 9.692, 0.025], [3.025, 0.129, 1.002], [0.258, 6.967, 4.166], [1.494, 10.326, 7.175], [10.674, 2.299, 2.938], [2.171, 1.031, 5.829], [7.189, 1.628, 10.469], [0.847, 10.965, 2.278], [2.335, 2.692, 0.437], [4.848, 6.268, 2.05], [9.658, 7.357, 2.521], [7.46, 3.698, 0.655], [7.403, 9.677, 10.675], [0.581, 0.647, 11.017], [6.304, 5.683, 7.612], [3.384, 6.043, 6.29], [9.315, 0.154, 4.015], [2.936, 1.107, 9.509], [4.89, 2.178, 0.135], [1.92, 5.188, 8.652], [5.038, 7.939, 7.225], [9.451, 8.482, 9.445], [3.303, 9.994, 8.957], [5.026, 8.446, 3.551], [9.682, 0.444, 1.406], [9.075, 3.36, 9.982], [2.752, 3.496, 5.302], [4.447, 6.553, 9.305], [5.306, 10.471, 5.153], [2.372, 7.914, 7.714], [6.648, 4.344, 2.961], [8.065, 2.082, 2.698], [8.03, 9.443, 1.787], [9.585, 8.939, 4.738], [10.918, 5.314, 9.974], [3.758, 4.614, 10.963], [7.162, 1.197, 5.788], [4.413, 3.933, 8.266], [8.304, 7.375, 0.163], [9.388, 10.712, 6.557], [10.888, 4.947, 7.325], [11.316, 4.44, 4.87], [6.933, 7.628, 9.189], [0.159, 10.795, 5.046], [6.73, 3.137, 7.266], [9.243, 4.403, 2.418], [2.492, 1.501, 3.309], [8.814, 1.559, 7.785], [9.014, 3.455, 5.962], [0.221, 3.168, 9.262], [4.194, 3.791, 2.045], [7.124, 7.173, 2.571], [3.222, 10.386, 3.418], [6.291, 11.382, 0.975], [10.139, 10.975, 9.084], [0.695, 9.121, 9.321], [4.765, 4.965, 4.386], [4.725, 0.488, 7.514], [5.629, 8.742, 1.043], [3.316, 8.672, 5.419], [4.578, 1.733, 4.942], [11.285, 1.006, 7.133], [2.31, 5.591, 3.954], [0.433, 4.784, 2.411], [5.211, 11.374, 10.033], [6.6, 4.121, 9.691]], "Si": [[10.568, 3.752, 10.402], [7.978, 2.352, 6.644], [8.028, 8.253, 10.193], [5.13, 4.859, 2.82], [0.377, 4.722, 8.675], [9.897, 0.368, 7.697], [0.726, 5.447, 3.858], [3.542, 7.632, 6.632], [2.401, 0.058, 2.518], [1.954, 9.338, 8.334], [9.439, 1.215, 2.812], [7.84, 3.618, 2.207], [6.019, 4.208, 8.19], [10.093, 4.712, 5.912], [5.71, 6.993, 8.364], [4.214, 9.543, 4.388], [3.315, 5.0, 5.055], [4.051, 0.047, 8.923], [6.809, 9.864, 0.782], [10.601, 9.578, 9.788], [2.985, 1.966, 4.804], [3.817, 3.336, 0.547], [8.346, 7.827, 1.736], [9.951, 10.474, 5.053], [7.591, 3.187, 10.54], [5.608, 7.675, 2.281], [0.943, 0.121, 6.273], [5.874, 0.957, 11.123], [10.68, 3.703, 2.099]]}}, "structure_relaxed_by_dft": {"cubic_cell_side_angstrom": 11.367, "positions_angstrom": {"Ge": [[9.931, 7.297, 4.237], [11.121, 11.103, 0.883], [3.527, 5.04, 9.277], [2.226, 1.108, 11.086], [5.481, 0.626, 5.904]], "O": [[10.773, 3.315, 0.536], [9.307, 6.052, 5.347], [10.61, 9.663, 0.043], [3.005, 0.124, 0.988], [0.265, 6.956, 4.166], [1.494, 10.311, 7.18], [10.664, 2.288, 2.943], [2.184, 1.015, 5.814], [7.172, 1.631, 10.441], [0.823, 10.945, 2.271], [2.308, 2.691, 0.445], [4.837, 6.257, 2.039], [9.658, 7.323, 2.5], [7.477, 3.702, 0.647], [7.404, 9.668, 10.643], [0.554, 0.649, 10.979], [6.278, 5.674, 7.57], [3.378, 6.028, 6.299], [9.291, 0.152, 4.009], [2.922, 1.115, 9.475], [4.87, 2.178, 0.147], [1.917, 5.185, 8.626], [5.017, 7.944, 7.207], [9.439, 8.447, 9.411], [3.302, 9.967, 8.96], [5.003, 8.425, 3.541], [9.633, 0.469, 1.392], [9.068, 3.346, 9.935], [2.752, 3.488, 5.3], [4.44, 6.536, 9.275], [5.281, 10.434, 5.147], [2.353, 7.894, 7.712], [6.637, 4.359, 2.943], [8.043, 2.099, 2.718], [8.036, 9.426, 1.779], [9.559, 8.914, 4.719], [10.899, 5.296, 9.954], [3.752, 4.606, 10.943], [7.155, 1.172, 5.765], [4.398, 3.909, 8.242], [8.279, 7.354, 0.156], [9.373, 10.683, 6.552], [10.862, 4.922, 7.307], [11.306, 4.424, 4.849], [6.921, 7.607, 9.162], [0.161, 10.77, 5.042], [6.708, 3.126, 7.225], [9.243, 4.407, 2.433], [2.474, 1.508, 3.292], [8.783, 1.555, 7.78], [9.008, 3.422, 5.931], [0.245, 3.147, 9.247], [4.17, 3.781, 2.064], [7.117, 7.172, 2.577], [3.198, 10.368, 3.414], [6.288, 0.002, 0.985], [10.11, 10.949, 9.079], [0.698, 9.108, 9.332], [4.769, 4.961, 4.394], [4.713, 0.485, 7.494], [5.632, 8.73, 1.035], [3.28, 8.645, 5.401], [4.578, 1.73, 4.912], [11.26, 1.011, 7.125], [2.325, 5.591, 3.953], [0.462, 4.771, 2.397], [5.197, 11.355, 10.02], [6.592, 4.122, 9.654]], "Si": [[10.556, 3.729, 10.38], [7.962, 2.336, 6.619], [8.015, 8.234, 10.16], [5.114, 4.854, 2.822], [0.38, 4.702, 8.653], [9.873, 0.37, 7.693], [0.742, 5.441, 3.843], [3.519, 7.62, 6.624], [2.38, 0.061, 2.508], [1.949, 9.32, 8.338], [9.411, 1.222, 2.815], [7.835, 3.631, 2.206], [6.002, 4.197, 8.154], [10.077, 4.684, 5.889], [5.698, 6.987, 8.331], [4.184, 9.517, 4.376], [3.318, 4.99, 5.061], [4.042, 0.05, 8.905], [6.812, 9.856, 0.78], [10.573, 9.553, 9.781], [2.98, 1.963, 4.786], [3.794, 3.332, 0.561], [8.343, 7.808, 1.729], [9.929, 10.447, 5.044], [7.586, 3.188, 10.505], [5.598, 7.663, 2.275], [0.946, 0.123, 6.268], [5.861, 0.964, 11.109], [10.675, 3.694, 2.101]]}}, "run_times": ["melt and quench on the learned potential PET-MAD-S 1.6 (with VASP's single points, to correct its pressure), 6 runs (99 to 102 atoms): 6,043 to 8,438 s each on 4 vCPUs (AMD EPYC).", "r²SCAN+rVV10 relaxation in VASP, 6 runs (99 to 102 atoms): 420 to 2,054 s each on 16 vCPUs (AMD EPYC, Intel Xeon).", "r²SCAN response to a field in VASP, 4 runs (99 to 102 atoms): 1,317 to 1,893 s each on 16 vCPUs (AMD EPYC).", "r²SCAN+rVV10 force constants in VASP, 4 runs (99 to 102 atoms): 794 to 1,789 s each on 16 vCPUs (AMD EPYC, Intel Xeon).", "r²SCAN+rVV10 elastic constants in VASP, 6 runs (99 to 102 atoms): 1,362 to 2,485 s each on 16 vCPUs (AMD EPYC).", "HSE06 levels in VASP, 4 runs (99 to 102 atoms): 157 to 307 s each on 16 vCPUs (AMD EPYC).", "r²SCAN optical spectrum in VASP, 4 runs (99 to 102 atoms): 490 to 1,256 s each on 16 vCPUs (AMD EPYC).", "r²SCAN response to a field in VASP (again, by damped steps, as the Born charges had missed their sum rule) (99 atoms): 1,747 s on 16 vCPUs (AMD EPYC)."]}